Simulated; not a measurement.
{"formula": "La3ScO6", "space_group": "Cmc2_1", "property": "band gap under pressure", "method": {"name": "r²SCAN, from cells of slightly less and more volume with the shape and atoms relaxed, at 0 K", "program": "dft", "known_error": "In our tests of r²SCAN on nine mostly stiff crystals without moments, the gap's dE/d ln V was on average 1.0 eV from the measured one and its dE/dP 7 meV per GPa, though a soft crystal's error per GPa can be many times that."}, "notes": ["The remaining notes are on the crystal's structure and ground state.", "The gap in r²SCAN is typically 20 to 30% too narrow, by our tests."], "caution": "Some of these results are doubtful; see the notes after them.", "structure": {"cell": {"a": 9.439, "b": 11.848, "c": 5.83}, "sites": [["La", "4a", 0, 0.1046, 0], ["La", "8b", 0.1948, 0.393, 0.0387], ["Sc", "4a", 0, 0.3117, 0.5695], ["O", "4a", 0, 0.284, 0.2276], ["O", "4a", 0, 0.4599, 0.7304], ["O", "8b", 0.1539, 0.239, 0.7431], ["O", "8b", 0.1598, 0.0124, 0.2714]], "relaxed_in": "r²SCAN", "starting_structure": "a calculated one from the Alexandria database"}, "values": {"gap_slope_with_pressure_meV_per_GPa": 1.5, "gap_slope_with_log_volume_eV": -0.17, "least_direct_gap_slope_with_log_volume_eV": 0.09, "hydrostatic_bulk_modulus_GPa": 116}, "ground_state": {"method": "r²SCAN", "program": "dft", "energy_above_hull_meV_per_atom": 62, "band_gap_eV": 4.37, "magnetic_order": "none"}, "notes_on_the_results": {"notes": ["With 2% less and more volume (steps of 0.02 in ln V), and the shape and atoms relaxed, the pressure changes by +2.41 and −2.22 GPa, which is a bulk modulus of 116 GPa. Each 1% of volume changes a by 0.37%, b by 0.41% and c by 0.22%.", "The r²SCAN gap changes by +2 meV when squeezed and by −5 meV when stretched, so dE/d ln V is −0.17 eV and dE/dP is 1.5 meV per GPa. The two sides differ, so that slope is rough.", "The least direct gap changes by −3 meV when squeezed and by +1 meV when stretched, so its dE/d ln V is 0.09 eV and its dE/dP is −0.8 meV per GPa. The two sides differ, so that slope is rough.", "A slope of under 1 eV in the volume is within the method's error, so even its sign is unsure.", "The remaining notes are on the crystal's structure and ground state.", "Another structure of this formula, one from the Materials Project in space group R-3, lies 18 meV per atom below the crystal."]}, "run_times": {"this_property": ["r²SCAN relaxation in a fixed cell, 6 runs (20 atoms, 120 k-points): from 22 s (3 steps) to 52 s (5 steps) on 16 vCPUs (AMD EPYC), summing to 3.8 min.", "r²SCAN single point with band energies, 3 runs (20 atoms, 32 k-points, bands at 40 k-points): 15 to 18 s each on 16 vCPUs (AMD EPYC), summing to 50 s.", "Together these used 73 vCPU-minutes."]}}